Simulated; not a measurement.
{"formula": "C10H11Cl2N3Pd", "space_group": "P-1", "property": "band gap", "method": {"name": "HSE06, without phonons or spin–orbit coupling, but for the values that name the coupling", "program": "dft", "known_error": "In our tests on crystals of molecules or rare-gas atoms, HSE06's gap was 2 to 4.6 eV narrower than our G₀W₀'s and 3.8 narrower than one measured band gap, though 0.3 above one edge of absorption."}, "notes": ["If this gap lies between the filled and the empty d levels of Pd, excitations within that shell can absorb light far below it.", "Coordinates of k are in the reciprocal axes of the conventional cell."], "caution": "The crystal's structure or ground state is in some doubt; see the notes after the results.", "values": {"band_gap_eV": 4.15, "gap_type": "indirect, but nearly direct", "valence_top_at": "zone-boundary point k = (0.5, 0.5, −0.5)", "conduction_bottom_at": "zone-boundary point k = (0.5, 0, 0)", "least_direct_gap_eV": 4.17, "least_direct_gap_at": "zone-boundary point k = (0.5, 0, −0.5)", "band_gap_with_spin_orbit_eV": 4.13}, "structure": {"cell": {"a": 7.939, "b": 8.574, "c": 9.075, "alpha": 103.38, "beta": 98.49, "gamma": 97.65}, "sites": [["Pd", "2i", 0.2273, 0.0048, 0.4226], ["C", "2i", 0.0987, 0.324, 0.3747], ["C", "2i", 0.1286, 0.2548, 0.0938], ["C", "2i", 0.186, 0.1315, 0.0029], ["C", "2i", 0.193, 0.0802, 0.2352], ["C", "2i", 0.2519, 0.3644, 0.5035], ["C", "2i", 0.3021, 0.8823, 0.0405], ["C", "2i", 0.3099, 0.524, 0.5889], ["C", "2i", 0.4482, 0.5589, 0.7108], ["C", "2i", 0.4669, 0.2764, 0.6493], ["C", "2i", 0.4716, 0.5675, 0.2592], ["N", "2i", 0.1348, 0.221, 0.2356], ["N", "2i", 0.2259, 0.026, 0.0922], ["N", "2i", 0.3288, 0.2421, 0.5351], ["H", "2i", -0.012, 0.2594, 0.4084], ["H", "2i", 0.0663, 0.4357, 0.349], ["H", "2i", 0.0807, 0.3596, 0.0693], ["H", "2i", 0.1982, 0.1069, 0.8832], ["H", "2i", 0.2417, 0.7842, 0.0829], ["H", "2i", 0.2494, 0.6206, 0.5575], ["H", "2i", 0.2789, 0.8496, 0.9151], ["H", "2i", 0.36, 0.5473, 0.1686], ["H", "2i", 0.441, 0.9091, 0.0861], ["H", "2i", 0.4943, 0.6837, 0.7778], ["H", "2i", 0.4725, 0.8254, 0.334], ["Cl", "2i", 0.0818, 0.742, 0.2964], ["Cl", "2i", 0.2944, 0.9283, 0.6573]], "relaxed_in": "r²SCAN+rVV10", "starting_structure": "a measured one from the Crystallography Open Database"}, "ground_state": {"method": "r²SCAN+rVV10", "program": "dft", "energy_above_hull_meV_per_atom": 239, "band_gap_eV": 2.97, "magnetic_order": "none"}, "notes_on_the_results": {"notes": ["The gap with spin–orbit coupling is HSE06's, less the 0.02 eV that the coupling takes from the gap in r²SCAN on this structure.", "The remaining notes are on the crystal's structure and ground state.", "Its volume ends 6% smaller and its cell's a ends 6% shorter than in the measured structure from which it began. The calculation leaves out thermal and zero-point expansion."]}, "run_times": {"this_property": ["HSE06 single point with band energies (54 atoms, 18 k-points, bands at 8 k-points): 48 s on 32 vCPUs (Intel Xeon).", "r²SCAN single point, 2 runs (54 atoms): 8 s (18 k-points) and 50 s (80 k-points) on 16 vCPUs.", "r²SCAN single point with band energies, 3 runs (54 atoms, 18 k-points): from 21 s (bands at 15 k-points) to 99 s (bands at 107 k-points) on 16 vCPUs (Intel Xeon), summing to 2.6 min.", "r²SCAN+SOC single point with band energies (54 atoms, 18 k-points, with a search for the band edges over many further k-points): 37 s on 16 vCPUs (Intel Xeon).", "Together these used 92 vCPU-minutes.", "Of these, the runs added for a study of the band edges with spin–orbit coupling (methods run: r²SCAN, r²SCAN+SOC) used 66 vCPU-minutes.", "A calculation may also rest on runs that weren't added for it."]}}